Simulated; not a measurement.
{"formula": "Li2ScInO4", "space_group": "P2/m", "property": "refractive index and optical absorption", "method": {"name": "r²SCAN by independent particles, moved to HSE06's gap, without excitons, local fields, phonons or spin–orbit coupling", "program": "dft", "known_error": "In our tests on 54 crystals with direct gaps over 1.2 eV, it missed the refractive index measured below the gap by 3% on average, while Abbe numbers were about a quarter too high, and absorption near the edge was often only half the measured."}, "notes": ["The remaining notes are on the crystal's structure and ground state.", "The gap in r²SCAN is typically 20 to 30% too narrow, by our tests."], "structure": {"cell": {"a": 5.277, "b": 3.136, "c": 5.416, "beta": 110.11}, "sites": [["Li", "1a", 0, 0, 0], ["Li", "1f", 0, 0.5, 0.5], ["Sc", "1e", 0.5, 0.5, 0], ["In", "1g", 0.5, 0, 0.5], ["O", "2m", 0.2666, 0, 0.7655], ["O", "2n", 0.262, 0.5, 0.2486]], "relaxed_in": "r²SCAN", "starting_structure": "a calculated one from the Alexandria database"}, "values": {"refractive_index_at_long_wavelengths": 1.91, "electronic_permittivity": 3.65, "refractive_index_at_589_nm": 1.94, "refractive_index_at_589_nm_by_polarisation": {"nearly perpendicular to the bc plane": 1.89, "at 3° from c": 1.96, "along b": 1.98}, "birefringence_at_long_wavelengths": 0.082, "birefringence_at_589_nm": 0.088, "abbe_number": 38, "onset_of_direct_absorption_at_1_per_μm_eV": 5.23, "onset_above_band_gap_eV": 0.2, "onset_of_direct_absorption_at_10_per_μm_eV": 5.81, "direct_absorption_at_589_nm_per_μm": 0, "efficiency_of_an_ideal_solar_cell_0.5_μm_thick_by_direct_absorption_percent": 0.0}, "ground_state": {"method": "r²SCAN", "program": "dft", "energy_above_hull_meV_per_atom": 54, "magnetic_order": "none"}, "notes_on_the_results": {"notes": ["Every transition is moved up by 0.94 eV, which makes the least direct gap 5.03 eV, as in HSE06. That is also its band gap.", "The transition across r²SCAN's least direct gap, at Γ, is forbidden or nearly so: its Kane energy 2|p|²/m is under 0.01 eV. The first transition at that point whose mean Kane energy is 1 eV or more lies 0.15 eV higher.", "Some polarisation reaches 1 per μm at 5.18 eV, and at 5.31 eV all of them do, a spread of 0.13 eV. The first polarisation lies at 40° from a and the last at 14° from c, 84° apart.", "Up to 12 eV, the mean ε₂, smoothed by 0.1 eV, has peaks of 4.5 at 7.3 eV and 6.1 at 9.9 eV.", "The onsets share the error of HSE06's gap. In our tests on crystals other than halides to which it gave 4 to 6 eV, HSE06 missed 14 measured band gaps by 0.4 eV on average, nearly always too narrow, and 28 edges of absorption by as much, either way."]}, "run_times": {"this_property": ["HSE06 single point with band energies (8 atoms, 54 k-points, bands at 5 k-points): 11 s on 16 vCPUs (Intel Xeon).", "r²SCAN single point with independent-particle optics (8 atoms, 200 k-points, 100-point k-mesh for the optics, 53 bands, k·p interpolation between the k-points): 35 s on 4 vCPUs (Intel Xeon).", "r²SCAN single point with independent-particle optics (8 atoms, 200 k-points, 1 k-point for the optics, 19 empty bands): 13 s on 4 vCPUs (Intel Xeon).", "Together these used 6.1 vCPU-minutes."]}}